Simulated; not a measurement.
{"formula": "Sr3AlTi2O9", "space_group": "P-3m1", "property": "optical response and colour of a metal", "method": {"name": "r²SCAN", "program": "dft", "known_error": "In our tests on 21 metals, its reflectance near 633 nm missed the measured one by 4 percentage points in the median, but by 19 to 28 in copper, TiN and AuAl₂, and in an earlier test by 38 in VN."}, "notes": ["The spectrum is that of independent particles, without local fields or spin–orbit coupling. The free electrons' damping isn't calculated, but taken as 0.1 eV. The transitions between bands are smeared by 0.1 eV, and their lifetimes, which would smooth peaks and dips, are left out.", "A reflectance is a flat surface's at normal incidence, and the colour is that of its mirror reflection in daylight. They and ε are means over polarisations. The film is free-standing and has that mean ε, and the sunlight is AM1.5G. The sphere is far smaller than the wavelength, and a value for a range is a mean over photon energy.", "These are the figures of the magnetic order that is given, and can change much with that order. The plasma energy and colour can be far off if the moments are false.", "The lowest plasmon is taken as the first energy at which ε₁ rises through zero with an ε₂ under 2, or under 5 if that zero is sharp. The strongest peak of energy loss can lie far higher.", "The remaining notes are on the crystal's structure and ground state.", "r²SCAN can give a metal moments that are too large, or that the real one lacks, and can choose the wrong order."], "caution": "The crystal's structure or ground state is in some doubt; see the notes after the results.", "structure": {"cell": {"a": 5.474, "c": 6.707}, "sites": [["Sr", "1a", 0, 0, 0], ["Sr", "2d", "1/3", "2/3", 0.3319], ["Al", "1b", 0, 0, 0.5], ["Ti", "2d", "1/3", "2/3", 0.8232], ["O", "3e", 0.5, 0, 0], ["O", "6i", 0.1644, 0.8356, 0.6635]], "relaxed_in": "r²SCAN", "starting_structure": "a calculated one from the Alexandria database"}, "values": {"unscreened_plasma_energy_of_free_electrons_eV": 1.89, "polarisation_of_plasmon_and_onset": "none, as they are those of the mean ε", "lowest_plasmon_eV": 1.05, "interband_onset_eV": null, "width_of_clear_window_above_plasmon_eV": 2.51, "reflectance_percent": {"450 nm": 14, "550 nm": 12, "633 nm": 10, "650 nm": 10}, "permittivity_at_633_nm": {"ε1": 3.7, "ε2": 0.07}, "interband_ε2": {"0.5 eV": 4.0, "0.75 eV": 0.9, "1 eV": 0.27, "1.25 eV": 0.08, "1.5 eV": 0.02, "2 eV": 0.02, "3 eV": 0.04, "5 eV": 5.0}, "colour_CIELAB": {"L*": 41, "a*": -1, "b*": -6, "C*": 6}, "sunlight_absorbed_by_an_opaque_piece_percent": 81, "daylight_through_a_10_nm_film_percent": 96, "width_of_hyperbolic_range_eV": 0.0, "absorption_of_a_small_sphere_in_water_um2_per_um3": {"400 to 700 nm": 0.32, "700 to 1350 nm": 2.5}, "mean_interband_ε2_from_800_to_2500_nm": 0.66}, "ground_state": {"method": "r²SCAN", "program": "dft", "energy_above_hull_meV_per_atom": 25, "magnetic_order": "ferromagnetic", "kind_of_order_is_decided_in_this_method": false}, "notes_on_the_results": {"notes": ["With the transitions between bands, the lowest plasmon lies at 1.05 eV, where the mean ε₁ rises through zero and ε₂, with the free electrons' part, is 0.52. By axis, the lowest plasmons are: 1.05 eV across c and 1.06 eV along c.", "Up to 8 eV, the mean ε₂ of the transitions between bands has local peaks of 6.2 at 4.6 eV and 4.2 at 6.6 eV. It is already over 1 at 0.3 eV, the lowest energy that is looked at, so no onset is given. But it falls under 1 higher up. Counting only energies below 5 eV, it stays there longest from 0.74 eV, and that stretch ends at 3.56 eV. It stays under 1 from the plasmon up to 3.56 eV, which is a clear window of 2.51 eV.", "Between 0.5 and 5 eV, a small sphere of it in water absorbs with its most prominent peak at 0.81 eV, where its cross-section for each volume is 64 μm² per μm³ and ε is −3.4 + 1.3i. The sphere's plasmon needs ε₁ near −3.5 and a small ε₂.", "The remaining notes are on the crystal's structure and ground state.", "The magnetic order is undecided, since the lowest states are too close to rank with confidence.", "The ground state's Fermi level lies about 0.4 eV below a gap of about 2.7 eV, with 1 hole between them for every 15 atoms. The crystal's carriers and moments are those of holes in its anions' p bands. A functional without exact exchange spreads such holes too far, and so can a hybrid on the same symmetric structure. A real crystal would probably trap them, on single anions or in bonds between two, and not be a magnetic metal."]}, "run_times": {"this_property": ["r²SCAN single point with independent-particle optics (15 atoms, 486 k-points, 138 bands, k·p interpolation between the k-points, spin-polarised): 63 s on 16 vCPUs (AMD EPYC)."]}}